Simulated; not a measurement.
{"formula": "YSnTe", "space_group": "P4/nmm", "property": "electric field gradients and quadrupole couplings", "method": {"name": "r²SCAN+rVV10", "program": "dft", "known_error": "In our tests on 74 crystals, 83 quadrupole couplings of various elements lay typically 10% from the measured ones, and within 25% four times in five, though small ones can be far off."}, "notes": ["The gradients are for atoms at rest. Vzz is the tensor's principal value of largest size.", "Spin–orbit coupling is left out, which can move the gradients at and beside Sn and Te. In our tests it moved some heavy elements' by next to nothing, and Bi's in Bi₂Se₃ by over half."], "caution": "Some of these results are doubtful; see the notes after them.", "structure": {"origin_choice": 2, "cell": {"a": 4.193, "c": 9.513}, "sites": [["Y", "2c", 0.25, 0.25, 0.2792], ["Sn", "2a", 0.75, 0.25, 0], ["Te", "2c", 0.25, 0.25, 0.6222]], "relaxed_in": "r²SCAN+rVV10", "starting_structure": "a calculated one from the Alexandria database"}, "values": {"sites": {"Y": {"Vzz_1e21_V_per_m2": 0.65, "asymmetry": 0.0}, "Sn": {"Vzz_1e21_V_per_m2": -20.3, "asymmetry": 0.0, "Vzz_axis": "along c"}, "Te": {"Vzz_1e21_V_per_m2": -2.62, "asymmetry": 0.0}}}, "ground_state": {"method": "r²SCAN+rVV10", "program": "dft", "energy_above_hull_meV_per_atom": 22, "magnetic_order": "none"}, "notes_on_the_results": {"notes": ["By Löwdin's projections, Sn's p orbital along the axis of Vzz holds 1.15 electrons, and the two across it 0.81 each on average. These counts move charge from anions to cations, so they compare only between sites with like neighbours, and to about 0.03 electron. In our tests such counts followed large changes of a gradient, but not always those of about 10%.", "At Y and Te, a coarser mesh of k-points may change the gradient by up to a quarter, or by 0.04 × 10²¹ V/m² where it is small."]}, "run_times": {"this_property": ["r²SCAN+rVV10 single point with electric field gradients (6 atoms, 2,352 k-points): 12 s on 16 vCPUs (AMD EPYC).", "r²SCAN+rVV10 single point with electric field gradients (6 atoms, 1,152 k-points): 20 s on 4 vCPUs (AMD EPYC).", "r²SCAN+rVV10 single point (6 atoms, 576 k-points): 21 s on 4 vCPUs (AMD EPYC).", "Together these used 5.9 vCPU-minutes."]}}